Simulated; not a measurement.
{"formula": "Ba3Mg7Sn4", "space_group": "C2/m", "property": "orbital make-up of the electronic states", "method": {"name": "r²SCAN, with Löwdin's projections of the states", "program": "our DFT code", "known_error": "In our tests on 61 crystals, our DFT code and VASP agreed within 0.05 eV on a centre and 1 point on a share nine times in ten, but another choice of orbitals often changes a share by 10 to 60% of itself, and typically moves a centre by 0.1 eV, or by 0.3 for an early metal's d and 0.7 for a metal's p."}, "notes": ["Our DFT code projects the states on free atoms' orbitals, made orthogonal by Löwdin's method, and our own script averages over energy, so counts and shares are approximate.", "A shell's centre is the mean energy of the middle 80% of its filled states, over all its element's atoms, and its marks are the means around their 10% and 90% points. Its count includes its share of the bonds, so a formally empty shell has one too.", "Energies are from the Fermi level, and states are counted down to −17 eV. A shell may have gaps between its marks, so its centre is a mean and needn't be a level. Weight in a distant band can pull a mark far out, and the centre too.", "Densities of states are of both spins, and are converged to about 5%, except beside narrow peaks and in dips. Those at the Fermi level are averaged over about 0.1 eV, so beside a steep edge they take in its tail.", "The rest of the states lies in shells that aren't named, such as most elements' outer s, or in no orbital, as between the atoms. Most metals' empty p shells aren't projected on, so their neighbours' counts and shares take in part of that weight.", "The empty d shell of Ba is projected on for the shares, and not for the counts.", "The d shell of Ba is wide enough to take in part of the neighbours' states, so its weight at the Fermi level can be too high.", "These states are calculated without spin–orbit coupling, which would split Ba 5p and Sn 5p."], "structure": {"cell": {"a": 18.46, "b": 4.908, "c": 11.073, "beta": 125.04}, "sites": [["Ba", "2a", 0, 0, 0], ["Ba", "4i", 0.3029, 0, 0.3008], ["Mg", "2c", 0, 0, 0.5], ["Mg", "4i", 0.1586, 0, 0.4279], ["Mg", "4i", 0.3239, 0, 0.9774], ["Mg", "4i", 0.4951, 0, 0.696], ["Sn", "4i", 0.1265, 0, 0.8431], ["Sn", "4i", 0.346, 0, 0.7234]], "relaxed_in": "r²SCAN", "starting_structure": "a calculated one from the Alexandria database"}, "values": {"filled_shells": {"Ba 5p": {"electrons_per_atom": 6.0, "centre_eV": -13.78, "lower_mark_eV": -13.9, "upper_mark_eV": -13.6}, "Sn 5s": {"electrons_per_atom": 1.7, "centre_eV": -7.23, "lower_mark_eV": -7.9, "upper_mark_eV": -4.3}, "Sn 5p": {"electrons_per_atom": 4.3, "centre_eV": -1.87, "lower_mark_eV": -3.8, "upper_mark_eV": -0.6}}, "states_at_the_fermi_level_per_eV_per_atom": 0.33, "mean_states_per_eV_per_atom_in_ranges_from_the_fermi_level": {"−1.5 to 0 eV": 0.55, "−0.3 to 0 eV": 0.39, "0 to 0.3 eV": 0.26, "0 to 1.5 eV": 0.34}, "shares_at_the_fermi_level_percent": {"Sn 5p": 35, "Ba 5d": 30, "Sn 5s": 2, "the rest": 34}, "states_at_the_fermi_level_per_eV_per_atom_of_its_element": {"Ba 5d": 0.45, "Sn 5s": 0.024, "Sn 5p": 0.4}}, "ground_state": {"method": "r²SCAN", "program": "our DFT code", "energy_above_hull_meV_per_atom": 46, "magnetic_order": "none"}, "notes_on_the_results": {"notes": ["Within 1.5 eV of the Fermi level the density of states, per eV and atom and averaged over about 0.1 eV, is highest (0.91) at −1.15 eV. It stays above half of that from −2.03 to −0.73 eV, which reaches beyond those 1.5 eV. Within 1.5 eV of the Fermi level it is lowest (0.20) at +0.70 eV."]}, "run_times": {"this_property": ["Our DFT code, r²SCAN single point with density of states, 2 runs (14 atoms, 8×8×8 k-mesh, 15×15×15 k-mesh for the density of states): 10 min each on 16 vCPUs (AMD EPYC).", "Of these, the runs added for the analysis of the shells (methods run: r²SCAN) used 2.7 vCPU-hours.", "Of these, the runs added for the analysis of the Fermi level (methods run: r²SCAN) used 2.8 vCPU-hours.", "A calculation may also rest on runs that weren't added for it."]}}